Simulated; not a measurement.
{"formula": "Bi2CuO4", "space_group": "P4/ncc", "property": "core-level shift in X-ray photoemission", "of": {"line": "O 1s", "reference": "IrO₂, in space group 136"}, "method": {"name": "r²SCAN without spin–orbit coupling, with a core electron taken out of one atom in a supercell of 56 atoms, and the valence electrons relaxed (ΔSCF). Our own script subtracts the reference crystal's result", "program": "VASP 6.6.1, with our DFT code and pydefect 0.10.1 for a charged supercell's images", "known_error": "Our only tests on magnets were ten lines of Fe, Co, Ni, NiO, Co₃Sn₂S₂, CuBi₂O₄ and VN (to which r²SCAN gives moments), of which divalent Cu's lay 1.5 eV below the measured one, and the others from 0.7 below to 0.4 above, while in ionic oxides without moments most lines were about 1 eV too high."}, "notes": ["The spins were started in the crystal's antiferromagnetic order. The reference, IrO₂, is calculated with no moments allowed, so any shift includes what the moments themselves do.", "The hole leaves the supercell charged. The screening part includes a correction of +0.33 eV for its periodic images, with the electrons' permittivity of 6.2 to 6.9 that our DFT code gives in PBEsol+U.", "Counted from the valence band's top, as the known error's measurements of such crystals are too, a shift tells as much of that top as of the atom's charge. Counted from the Fermi level, as most spectra are, the line would lie higher by up to that top's real distance from the conduction band. The top is r²SCAN's, whose error differs between kinds of state, so a small shift between two crystals with unlike tops may be the functional's.", "A positive shift is a higher binding energy than the reference's. The initial-state part is from the level's depth in the ground state, and the screening part is positive where the hole is screened less well than in the reference. Satellites, vibrations and surfaces are left out.", "The level's depth is from the crystal's own cell, and the screening part from two runs of the supercell with the same settings, with the hole and without. There the hole's atom is a species of its own, and the others may have softer PAW files.", "The reference was calculated at its measured structure.", "The remaining notes are on the crystal's structure and ground state.", "r²SCAN can choose the wrong magnetic order, or give one to a crystal that really has none."], "caution": "The crystal's structure or ground state is in some doubt; see the notes after the results.", "structure": {"origin_choice": 2, "cell": {"a": 8.497, "c": 5.849}, "sites": [["Bi", "8f", 0.0815, 0.9185, 0.25], ["Cu", "4c", 0.25, 0.25, 0.0772], ["O", "16g", 0.0488, 0.1439, 0.0895]], "relaxed_in": "r²SCAN", "starting_structure": "a measured one from the Crystallography Open Database"}, "values": {"binding_energy_from_the_valence_band_top_eV": 528.83, "binding_energy_shift_eV": -1.17, "initial_state_part_eV": -1.87, "screening_part_eV": 0.7, "counted_from": "the valence band's top", "reference_counted_from": "the Fermi level"}, "ground_state": {"method": "r²SCAN", "program": "our DFT code", "energy_above_hull_meV_per_atom": 0, "magnetic_order": "antiferromagnetic"}, "notes_on_the_results": {"notes": ["The remaining notes are on the crystal's structure and ground state.", "Without a U, the gap in r²SCAN of a compound with moments on an open d shell can be several times too narrow."]}, "run_times": {"this_property": ["Our DFT code, PBEsol+U DFPT permittivity and Born charges with their ground state (28 atoms, 54 k-points, 96-point k-mesh for the field's response in a reduced basis, spin-polarised): 7.4 min on 16 vCPUs (AMD EPYC).", "pydefect, image-charge correction: 1 s on 4 vCPUs (AMD EPYC).", "Its runs, timed or not, include those on its reference."]}}